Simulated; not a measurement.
{"formula": "Ag2CuSbS4", "space_group": "I-42m", "property": "Seebeck coefficient against doping and temperature", "of": {"carriers": "electrons"}, "method": {"name": "Boltzmann equation at a constant relaxation time, on HSE06's bands with spin–orbit coupling", "program": "The DFT code and BoltzTraP2 26.3.1", "known_error": "In our tests on five undoped semimetals at 300 K, it had the wrong sign in two, and missed the measured coefficients by 8 to 79 μV/K, while it gave another, Fe₂VAl, a false gap of about 1 eV. In later tests with the DFT code on ScAs and WSi₂, whose bands overlap by over 1 eV, it had the right signs, and missed their small coefficients by up to 7 μV/K. In our tests on 16 doped crystals with gaps under 1 eV in r²SCAN, it missed 66 measured coefficients by 20 μV/K in the median, and nine in ten by under 70. Our tests had bands that were fitted to HSE06's levels at fewer k-points."}, "notes": ["Each mass is that of one parabolic band with as many electrons and the same conductivity or Seebeck coefficient. Those are of the electrons alone, and count the undoped crystal's own among them.", "The values without an axis are for grains of all orientations side by side.", "While one sign of carrier conducts, the coefficient depends on how the relaxation time changes with energy, and not on its length. The second set of values has scattering in proportion to the density of states, which in doped crystals missed measurements by more, nearly always falling short, and sometimes had the wrong sign.", "Doping only moves the Fermi level in the static crystal's bands, which is crude at 10²¹ per cm³. Phonon drag and polarons are left out, and whether the crystal can be so doped or so heated isn't calculated.", "The remaining notes are on the crystal's structure and ground state.", "r²SCAN puts Cu's and Ag's filled d levels too high, so such a compound's gap is typically 0.6 to 1.1 eV too narrow, and can close."], "caution": "Some of these results are doubtful; see the notes after them.", "values": {"net_doping_per_cm3": [1e+18, 1e+19, 1e+20, 1e+21], "seebeck_coefficient_microvolt_per_K": {"300 K": [-257, -100, -60, null], "600 K": [-367, -192, -113, null], "900 K": [-344, -284, -165, null]}, "seebeck_coefficient_with_scattering_by_density_of_states_microvolt_per_K": {"300 K": [-202, -52, 43, null], "600 K": [-289, -109, 22, null], "900 K": [-325, -167, -14, null]}, "seebeck_coefficient_by_axis_microvolt_per_K": {"a": {"300 K": [-256, -99, -62, null], "600 K": [-367, -192, -119, null], "900 K": [-358, -289, -174, null]}, "c": {"300 K": [-259, -102, -53, null], "600 K": [-366, -190, -95, null], "900 K": [-305, -268, -137, null]}}, "conductivity_over_relaxation_time_1e18_per_ohm_m_s": {"300 K": [0.16, 1.4, 8.3, null], "600 K": [0.13, 1.2, 7.6, null], "900 K": [0.15, 0.93, 6.5, null]}, "conductivity_over_relaxation_time_by_axis_1e18_per_ohm_m_s": {"a": {"300 K": [0.18, 1.6, 9.2, null], "600 K": [0.15, 1.3, 8.5, null], "900 K": [0.17, 1.0, 7.5, null]}, "c": {"300 K": [0.13, 1.1, 6.6, null], "600 K": [0.1, 0.95, 5.7, null], "900 K": [0.12, 0.7, 4.6, null]}}, "undoped_seebeck_coefficient_microvolt_per_K": {"600 K": -324, "900 K": -215}, "undoped_seebeck_coefficient_with_scattering_by_density_of_states_microvolt_per_K": {"600 K": -565, "900 K": -368}, "undoped_seebeck_coefficient_by_axis_microvolt_per_K": {"a": {"600 K": -345, "900 K": -242}, "c": {"600 K": -266, "900 K": -141}}, "undoped_conductivity_over_relaxation_time_1e18_per_ohm_m_s": {"600 K": 0.0057, "900 K": 0.097}, "undoped_conductivity_over_relaxation_time_by_axis_1e18_per_ohm_m_s": {"a": {"600 K": 0.0062, "900 K": 0.11}, "c": {"600 K": 0.0046, "900 K": 0.079}}, "undoped_carriers_of_each_sign_per_cm3": {"600 K": 3.3e+16, "900 K": 7.6e+17}, "fermi_level_above_the_conduction_band_bottom_eV": {"300 K": [-0.01, 0.09, 0.3, null], "600 K": [-0.08, 0.06, 0.26, null], "900 K": [-0.18, -0.02, 0.21, null]}, "conductivity_mass_in_electron_masses": {"300 K": [0.17, 0.2, 0.34, null], "600 K": [0.21, 0.23, 0.37, null], "900 K": [0.29, 0.31, 0.43, null]}, "seebeck_mass_in_electron_masses": {"300 K": [0.16, 0.17, 0.44, null], "600 K": [0.19, 0.21, 0.45, null], "900 K": [0.28, 0.3, 0.51, null]}, "highest_power_factor_over_relaxation_time_1e10_W_per_m_K2_s": {"300 K": 4.3, "600 K": 14, "900 K": 25}, "doping_at_that_power_factor_per_cm3": {"300 K": 3e+20, "600 K": 4e+20, "900 K": 5e+20}, "seebeck_coefficient_at_that_power_factor_microvolt_per_K": {"300 K": -50, "600 K": -84, "900 K": -107}, "with_a_coefficient_of_at_least_100_microvolt_per_K": {"highest_power_factor_over_relaxation_time_1e10_W_per_m_K2_s": {"300 K": 1.5, "600 K": 13}, "doping_at_that_power_factor_per_cm3": {"300 K": 6e+18, "600 K": 2e+20}, "seebeck_coefficient_at_that_power_factor_microvolt_per_K": {"300 K": -132, "600 K": -100}}, "gap_of_these_bands_eV": 0.68}, "structure": {"cell": {"a": 5.452, "c": 12.05}, "sites": [["Ag", "4d", 0, 0.5, 0.25], ["Cu", "2a", 0, 0, 0], ["Sb", "2b", 0, 0, 0.5], ["S", "8i", 0.2422, 0.2422, 0.1125]], "relaxed_in": "r²SCAN", "starting_structure": "a calculated one from the Alexandria database"}, "ground_state": {"method": "r²SCAN", "program": "dft", "energy_above_hull_meV_per_atom": 33, "magnetic_order": "none"}, "notes_on_the_results": {"notes": ["HSE06's levels were calculated at every k-point. A rough fit to them, from r²SCAN's bands, served only to choose the first of those k-points.", "The bands have a gap of 0.68 eV, against a gap of 0.01 eV in r²SCAN with spin–orbit coupling. HSE06 was made self-consistent on a thin k-mesh, which can widen a narrow gap by about 0.05 eV.", "Within 0.3 eV of their bottom, the conduction bands have minima at Γ (one valley) and at the zone-boundary point k = (0.5, 0.5, 0) (2 valleys, 0.28 eV higher). Here k is in the reciprocal axes of the conventional cell. Valleys with a barrier of under 15 meV between them count as one. Where two bands cross, the interpolation can make the crossing look like a valley.", "The sums count the calculated bands' states within 1.2 eV of the band edges, with BoltzTraP2's limit on the Fermi function's argument (fd._FD_XMAX) set to 60. For the second set, our script finds the mean squared velocity at each energy in bins of 0.005 meV, on up to eight randomly shifted k-meshes.", "BoltzTraP2 interpolated the bands from 136 k-points that symmetry leaves distinct, and misses further points near the edges by about 1 meV. As a check, the sums were repeated with those further points in the interpolation, with other random shifts. That changes the given tables of Seebeck coefficients and conductivities by 1% or less, with a coefficient's size taken as at least 86 μV/K and at most 500.", "If the real crystal has a gap, even HSE06 may leave it too narrow or closed, since the structure was relaxed without one, which can move the bonds that set it.", "The undoped crystal's own electrons and holes change the coefficient by 10 μV/K or more up to 10¹⁸ per cm³ at 900 K, and the second set's often at heavier doping and lower temperature too. Those values hang on the gap, and on giving electrons and holes the same relaxation time.", "The undoped values hang on the gap, and the coefficient above all on the assumption that electrons and holes have the same relaxation time. At 600 K they hold only for a perfect crystal, since a real one's defects can outnumber so few carriers. At 300 K so few carriers cross the gap that they aren't given.", "A null Seebeck coefficient at one doping is where the Fermi level would lie over 0.5 eV beyond the gap, which wasn't calculated.", "The highest power factor is sought among the dopings of 10¹⁷ to 10²¹ per cm³ that give the coefficient the carriers' own sign, and leave the Fermi level within 0.5 eV of the gap. At 300 and 600 K its coefficient is under 100 μV/K in size, so the carriers' own conduction of heat would leave a poor thermoelectric."]}, "run_times": {"this_property": ["r²SCAN+SOC single point with band energies, 7 runs (8 atoms, 288 k-points): from 11 s (bands at 6 k-points) to 29 s (bands at 99 k-points) on 16 vCPUs (AMD EPYC), summing to 2.6 min.", "Gaussian-process model of a hybrid's correction to the bands, 4 runs: 1 to 2 s each on 4 vCPUs (Intel Xeon), summing to 7 s.", "HSE06+SOC single point with band energies, 5 runs (8 atoms, 3×3×3 k-mesh, light settings): from 2.1 min (bands at 14 k-points) to 26 min (bands at 180 k-points) on 16 vCPUs, summing to 41 min.", "BoltzTraP2, band interpolation and Boltzmann transport, 2 runs (8 atoms, 12 bands): 54 s (136 irreducible k-points) and 59 s (168 irreducible k-points) on 4 vCPUs (Intel Xeon).", "BoltzTraP2, band interpolation and search for valleys (8 atoms, 12 bands, 136 irreducible k-points): 13 s on 4 vCPUs (Intel Xeon).", "Together these used 12 vCPU-hours."]}}